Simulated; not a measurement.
{"formula": "HgP2", "space_group": "P-3m1", "property": "band gap under pressure", "method": {"name": "r²SCAN+rVV10, from cells of slightly less and more volume with the shape and atoms relaxed, at 0 K", "program": "dft", "known_error": "In our tests of r²SCAN on nine mostly stiff crystals without moments, the gap's dE/d ln V was on average 1.0 eV from the measured one and its dE/dP 7 meV per GPa, though a soft crystal's error per GPa can be many times that."}, "notes": ["Its molecules, chains or layers are only weakly bound to one another, so the modulus, and any slope per GPa, is rough.", "The slopes leave out spin–orbit coupling, which can change them."], "caution": "The crystal's structure or ground state is in some doubt; see the notes after the results.", "structure": {"cell": {"a": 3.263, "c": 7.433}, "sites": [["Hg", "1a", 0, 0, 0], ["P", "2d", "1/3", "2/3", 0.4174]], "relaxed_in": "r²SCAN+rVV10", "starting_structure": "a calculated one from the Alexandria database"}, "values": {"gap_slope_with_pressure_meV_per_GPa": -134, "gap_slope_with_log_volume_eV": 3.82, "least_direct_gap_slope_with_log_volume_eV": 2.14, "hydrostatic_bulk_modulus_GPa": 28.6}, "ground_state": {"method": "r²SCAN+rVV10", "program": "dft", "energy_above_hull_meV_per_atom": 43, "band_gap_eV": 0.25, "band_gap_with_spin_orbit_eV": 0.15, "magnetic_order": "none"}, "notes_on_the_results": {"notes": ["With 1% less and more volume (steps of 0.01 in ln V), and the shape and atoms relaxed, the pressure changes by +0.30 and −0.28 GPa, which is a bulk modulus of 28.6 GPa. Each 1% of volume changes a by 0.15% and c by 0.70%.", "The r²SCAN+rVV10 gap changes by −38 meV when squeezed and by +38 meV when stretched, so dE/d ln V is 3.82 eV and dE/dP is −133.9 meV per GPa.", "The least direct gap changes by −21 meV when squeezed and by +21 meV when stretched, so its dE/d ln V is 2.14 eV and its dE/dP is −74.8 meV per GPa.", "The remaining notes are on the crystal's structure and ground state.", "Another structure of this formula, one built by analogy with a form of CdP₂, in space group Pna2_1, lies 39 meV per atom below the crystal.", "In r²SCAN+rVV10, a gap as narrow as this crystal's is often half the real one, or less."]}, "run_times": {"this_property": ["r²SCAN+rVV10 relaxation in a fixed cell, 5 runs (3 atoms, 576 k-points): from 5 s (1 step) to 9 s (3 steps) on 4 vCPUs (AMD EPYC), summing to 34 s.", "r²SCAN+rVV10 single point with band energies, 3 runs (3 atoms, 450 k-points): from 7 s (bands at 203 k-points) to 10 s (bands at 207 k-points) on 4 vCPUs (AMD EPYC), summing to 27 s.", "Together these used 4.1 vCPU-minutes."]}}